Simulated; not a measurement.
{"formula": "Ac2SiBr2", "space_group": "P-3m1", "property": "Bader charges", "method": {"name": "r²SCAN+rVV10, with Bader's analysis of the density", "program": "our DFT code", "known_error": "In our tests on over 100 crystals, our DFT code's and VASP's mean charges of an element differed by 0.01 e in the median, and by about 0.3 e at most, in perchlorates, where our DFT code's match a calculation with all the electrons."}, "notes": ["A Bader charge is not an oxidation state: in a salt it's usually smaller, and in an alloy it also counts how the atoms share the space.", "Our own script averages the atoms' charges, and gives any maximum of the density on a bond between two like atoms of a non-metal or metalloid to those atoms.", "The values leave out spin–orbit coupling."], "caution": "The crystal's structure or ground state is in some doubt; see the notes after the results.", "values": {"mean_charges_e": {"Ac": 1.85, "Si": -2.12, "Br": -0.79}, "mean_basin_volumes_Å3": {"Ac": 27.9, "Si": 41.2, "Br": 40.8}}, "structure": {"cell": {"a": 4.62, "c": 9.758}, "sites": [["Ac", "2d", "1/3", "2/3", 0.1782], ["Si", "1a", 0, 0, 0], ["Br", "2d", "1/3", "2/3", 0.6403]], "relaxed_in": "r²SCAN+rVV10", "starting_structure": "a calculated one from the Alexandria database"}, "ground_state": {"method": "r²SCAN+rVV10", "program": "our DFT code", "energy_above_hull_meV_per_atom": 0, "magnetic_order": "none"}, "notes_on_the_results": {"notes": ["The remaining notes are on the crystal's structure and ground state.", "The crystal's relaxation began in space group C2/m with 5 atoms in the primitive cell, and ended within 0.03 Å of the higher symmetry of space group P-3m1.", "At its size, the gap in r²SCAN+rVV10 is typically 20 to 40% too narrow, by our tests, and can be under half the real one."]}, "run_times": {"this_property": ["Our DFT code, r²SCAN+rVV10 single point with Bader charges (5 atoms, 192 k-points): 42 s on 4 vCPUs (Intel Xeon)."]}}